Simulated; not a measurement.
{"formula": "CoNi2", "space_group": "Pnma", "property": "relaxed structure and formation energy", "method": {"name": "r²SCAN", "program": "dft", "known_error": "On magnetic metals in our tests, it missed measured formation enthalpies by 0.08 eV per atom and volumes by 2% on average. Its competing phases and elements may have used any of our builds. Put on one zero, their energies agreed within 0.13 meV per atom in nine of ten, but about one magnetic run in fifty ended in another state."}, "notes": ["A learned potential took the relaxation's first steps, and DFT finished it. No distortion of lower symmetry was looked for, except any that an order of spins or orbitals brings, so the crystal may be unstable against one.", "The hull is built from a list of measured and predicted phases of these elements, in the same method. Most of those were relaxed by a learned potential and then loosely by DFT, which in a few left the potential's cell as it was.", "In our tests the cohesive energies of 22 transition metals missed by 0.4 eV per atom on average, and a compound carries its elements' errors in proportion.", "The states at the Fermi level are averaged over about 0.1 eV.", "A label such as Ni1 counts that element's sites, in the structure's order.", "The formation energy is relative to ferromagnetic fcc Co (lower in r²SCAN than its usual form) and ferromagnetic fcc Ni.", "r²SCAN puts the magnetic metals Cr, Fe and Co too low in energy beside many of their compounds, so one that has been made can seem unstable, most of all where that element is among its competing phases. In our tests, the formation energies of CoSb, Co₂P, Zr₂Co, HfCo₂, FeGe, FeSi and Cr₃Si lay about 0.1 to 0.2 eV per atom above measured ones, but those of Pt's alloys with Cr or Fe (CrPt₃, FePt, FePt₃ and Fe₃Pt) lay about as far below.", "r²SCAN can give a metal moments that are too large, or that the real one lacks, and can choose the wrong order."], "values": {"formation_energy_eV_per_atom": -0.006, "energy_above_hull_meV_per_atom": 10, "cohesive_energy_eV_per_atom": 4.68, "band_gap_eV": 0.0, "states_at_fermi_level_per_eV_per_atom": 0.65, "unenhanced_sommerfeld_coefficient_mJ_per_K2_per_mol_of_atoms": 1.54, "density_g_per_cm3": 9.22, "volume_Å3_per_atom": 10.58, "magnetic_order": "ferromagnetic", "kind_of_order_is_decided_in_this_method": true, "net_moment_μB_per_formula_unit": 3.32, "dimensions_of_bonding": 3, "is_polar": false, "nearest_neighbours_Å": {"Co–Co": 2.39, "Co–Ni": 2.44, "Ni–Ni": 2.44}, "neighbours": {"Co": "2 Co at 2.39 Å and 10 Ni at 2.44 to 2.50 Å [cuboctahedron]", "Ni1": "7 Ni at 2.44 to 2.49 Å and 5 Co (1 at 2.46, 3 at 2.48 and 1 at 2.50 Å) [cuboctahedron]", "Ni2": "5 Co (1 at 2.44, 2 at 2.47 and 2 at 2.48 Å) and 7 Ni at 2.44 to 2.49 Å [cuboctahedron]"}, "lowest_mixture_of_other_formulas": [{"formula": "CoNi", "space_group": "Pmma", "share_of_atoms": 0.571, "formation_energy_eV_per_atom": -0.024, "structure_is_from": "our own calculations"}, {"formula": "CoNi8", "space_group": "I4/mmm", "share_of_atoms": 0.429, "formation_energy_eV_per_atom": -0.007, "structure_is_from": "Alexandria"}], "energy_above_that_mixture_meV_per_atom": 10}, "structure": {"cell": {"a": 4.941, "b": 3.461, "c": 7.424}, "sites": [["Co", "4c", 0.1178, 0.25, 0.0784], ["Ni", "4c", 0.1205, 0.25, 0.4145], ["Ni", "4c", 0.1338, 0.25, 0.7497]], "relaxed_in": "r²SCAN", "before_relaxation": {"source": "a calculated one from the Alexandria database", "space_group": "Pnma", "cell": {"a": 4.976, "b": 3.51, "c": 7.473}, "sites": [["Co", "4c", 0.1199, 0.25, 0.0795], ["Ni", "4c", 0.1225, 0.25, 0.4156], ["Ni", "4c", 0.1303, 0.25, 0.7516]]}}, "notes_on_the_results": {"notes": ["Another structure of this formula, one from Alexandria in space group Immm, lies 5 meV per atom below the crystal, which counts as a tie, and has nearly the same volume."]}, "run_times": {"relaxation_and_ground_state": ["The learned potential PET-OMat, first guess at the structure, which DFT may not use (12 atoms): 9 s on 4 vCPUs (AMD EPYC).", "r²SCAN single point, 11 runs (12 atoms): from 11 s (105 k-points, spin-polarised) to 69 s (336 k-points, spin-polarised, light settings) on 4 vCPUs (AMD EPYC), summing to 6.6 min.", "r²SCAN single point, 23 runs (spin-polarised): from 9 s (12 atoms, 400 k-points, light settings) to 2.5 min (24 atoms, 200 k-points, light settings) on 16 vCPUs, summing to 12 min.", "r²SCAN relaxation, 4 runs (12 atoms, spin-polarised): from 17 s (288 k-points, 5 steps) to 41 s (288 k-points, 8 steps) on 16 vCPUs (AMD EPYC), summing to 1.8 min.", "r²SCAN single point (12 atoms, 336 k-points, spin-polarised, light settings): 4.5 min on 16 vCPUs (AMD EPYC).", "r²SCAN single point (12 atoms, 336 k-points, spin-polarised, light settings): 4.0 min on 4 vCPUs (AMD EPYC).", "r²SCAN single point with band energies (12 atoms, 700 k-points, bands at 318 k-points, spin-polarised): 45 s on 16 vCPUs (AMD EPYC).", "Together these used 5.9 vCPU-hours."]}}